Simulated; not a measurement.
{"formula": "La2AgIn7", "space_group": "P4mm", "property": "optical response and colour of a metal", "method": {"name": "r²SCAN", "program": "dft", "known_error": "In our tests on 21 metals, its reflectance near 633 nm missed the measured one by 4 percentage points in the median, but by 19 to 28 in copper, TiN and AuAl₂, and in an earlier test by 38 in VN."}, "notes": ["The spectrum is that of independent particles, without local fields or spin–orbit coupling. The free electrons' damping isn't calculated, but taken as 0.1 eV. The transitions between bands are smeared by 0.1 eV, and their lifetimes, which would smooth peaks and dips, are left out.", "A reflectance is a flat surface's at normal incidence, and the colour is that of its mirror reflection in daylight. They and ε are means over polarisations. The film is free-standing and has that mean ε, and the sunlight is AM1.5G. The sphere is far smaller than the wavelength, and a value for a range is a mean over photon energy.", "r²SCAN misplaces the f levels of La, so the transitions from or to them are unreliable.", "The lowest plasmon is taken as the first energy at which ε₁ rises through zero with an ε₂ under 2, or under 5 if that zero is sharp. The strongest peak of energy loss can lie far higher. Over 8 eV ε₁ often grazes zero, so the plasmon can be many eV wide, and another zero could have counted. Its energy hasn't been tested against measurement."], "structure": {"cell": {"a": 4.739, "c": 11.901}, "sites": [["La", "1a", 0, 0, 0], ["La", "1b", 0.5, 0.5, 0.4936], ["Ag", "1a", 0, 0, 0.3753], ["In", "1a", 0, 0, 0.5957], ["In", "1b", 0.5, 0.5, 0.1106], ["In", "1b", 0.5, 0.5, 0.8824], ["In", "2c", 0.5, 0, 0.2556], ["In", "2c", 0.5, 0, 0.7417]], "relaxed_in": "r²SCAN", "starting_structure": "a guess, made by putting other elements into a known structure and scaling its cell"}, "values": {"unscreened_plasma_energy_of_free_electrons_eV": 3.19, "least_unscreened_plasma_energy_over_polarisations_eV": 1.75, "polarisation_of_plasmon_and_onset": "across c", "lowest_plasmon_eV": 11.38, "interband_onset_eV": null, "reflectance_percent": {"450 nm": 62, "550 nm": 63, "633 nm": 62, "650 nm": 62}, "permittivity_at_633_nm": {"ε1": -5.0, "ε2": 28}, "interband_ε2": {"0.5 eV": 85, "0.75 eV": 62, "1 eV": 52, "1.25 eV": 37, "1.5 eV": 33, "2 eV": 28, "3 eV": 16, "5 eV": 4.5}, "plasmonic_quality_−ε1/ε2_at_633_nm": 0.18, "colour_CIELAB": {"L*": 83, "a*": 0, "b*": 0, "C*": 0}, "sunlight_absorbed_by_an_opaque_piece_percent": 35, "daylight_through_a_10_nm_film_percent": 17, "width_of_hyperbolic_range_eV": 0.0, "absorption_of_a_small_sphere_in_water_um2_per_um3": {"400 to 700 nm": 12, "700 to 1350 nm": 4.0}, "mean_interband_ε2_from_800_to_2500_nm": 51}, "ground_state": {"method": "r²SCAN", "program": "dft", "energy_above_hull_meV_per_atom": 64, "magnetic_order": "none"}, "notes_on_the_results": {"notes": ["The free electrons' plasma energy is 3.19 eV (3.7 across c and 1.8 along c). The plasmon is given for light polarised across c, where the crystal conducts best. With the transitions between bands, the lowest plasmon lies at 11.38 eV, where that polarisation's ε₁ rises through zero and ε₂, with the free electrons' part, is 0.27.", "For light polarised across c, the ε₂ of the transitions between bands is already over 1 at 0.3 eV, the lowest energy that is looked at, so no onset is given. A clear window, in which it stays under 1 just above the plasmon, is looked for only where the plasmon lies under 5 eV.", "At 633 nm, depending on the polarisation, it reflects 64% across c and 60% along c, a contrast of 4 points.", "The absorption of a small sphere of it in water has no strong, clear peak between 0.5 and 5 eV, but rises to 97 μm² per μm³ by 5 eV. The sphere's plasmon needs ε₁ near −3.5 and a small ε₂.", "From 0.3 eV, the lowest energy that is looked at, to 1.14 eV, ε₁ is negative for one polarisation and positive for another. But to count as hyperbolic it has to be larger in size than ε₂ in both, and no such range is 0.05 eV wide. Within that stretch it comes nearest at 0.30 eV, where ε is −72 + 171i across c and 70 + 73i along c."]}, "run_times": {"this_property": ["r²SCAN single point with independent-particle optics (10 atoms, 256 k-points, 128-point k-mesh for the optics, 165 bands, k·p interpolation between the k-points): 2.6 min on 4 vCPUs (AMD EPYC)."]}}